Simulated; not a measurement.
{"formula": "C9H11NO4S", "space_group": "P2_1", "property": "effective masses", "method": {"name": "r²SCAN+rVV10 without spin–orbit coupling or phonons, as the bare bands' conductivity masses, averaged over each edge's carriers at 300 K", "program": "The DFT code and BoltzTraP2 26.3.1"}, "notes": ["A carrier's mass is the harmonic mean over directions.", "The distance to the next band is the least at one k-point, among the states within 0.1 eV of the edge.", "Values are capped at 50 mₑ. A heavier mass is only rough, and the interpolation's noise can make it far too light.", "Coordinates of k are in the reciprocal axes of the conventional cell.", "The remaining notes are on the crystal's structure and ground state.", "In a crystal of molecules, the gap in r²SCAN+rVV10 was typically 35 to 45% narrower than by G₀W₀ in our tests."], "values": {"electron_mass_mₑ": 3.5, "electron_masses_by_direction_mₑ": {"along b": 1.3, "at 19° from a": 22, "at 19° from the normal to the ab plane": 29}, "electron_density_of_states_mass_mₑ": 6.2, "effective_density_of_conduction_states_at_300_K_per_cm3": 3.9e+20, "conduction_bottom_at": "zone-boundary point k = (0.5, 0, 0)", "distance_to_the_next_conduction_band_eV": 0.0, "hole_mass_mₑ": 7.9, "hole_masses_by_direction_mₑ": {"along b": 3.0, "at 4° from [101]": 26, "along [10−1]": "over 50"}, "hole_density_of_states_mass_mₑ": 13, "effective_density_of_valence_states_at_300_K_per_cm3": 1.1e+21, "valence_top_at": "near k = (0.5, 0.47, −0.42)", "distance_to_the_next_valence_band_eV": 0.0}, "structure": {"cell": {"a": 9.62, "b": 4.896, "c": 10.539, "beta": 100.78}, "sites": [["C", "2a", 0.0386, 0, 0.1344], ["C", "2a", 0.1302, 0.107, 0.5876], ["C", "2a", 0.1743, 0.1084, 0.4691], ["C", "2a", 0.1934, 0.9318, 0.685], ["C", "2a", 0.2643, 0.1304, 0.1015], ["C", "2a", 0.2809, 0.9328, 0.447], ["C", "2a", 0.3004, 0.7574, 0.6619], ["C", "2a", 0.345, 0.7558, 0.5437], ["C", "2a", 0.3831, 0.3323, 0.1412], ["H", "2a", -0.0137, 1.0092, 0.0335], ["H", "2a", 0.0341, 0.5636, 0.8044], ["H", "2a", 0.0476, 0.2456, 0.6044], ["H", "2a", 0.0772, 0.7933, 0.1587], ["H", "2a", 0.126, 0.2486, 0.3941], ["H", "2a", 0.1639, 0.9358, 0.7793], ["H", "2a", 0.3163, 0.9328, 0.3553], ["H", "2a", 0.3525, 0.5236, 0.0907], ["H", "2a", 0.3937, 0.3767, 0.2444], ["H", "2a", 0.4279, 0.6173, 0.5277], ["H", "2a", 0.4321, 0.8676, 0.9412], ["O", "2a", 0.1553, 0.1899, 0.1588], ["O", "2a", 0.2642, 0.9396, 0.0284], ["O", "2a", 0.2766, 0.4398, 0.854], ["O", "2a", 0.4754, 0.3597, 0.7358], ["N", "2a", 0.4865, 0.7355, 0.893], ["S", "2a", 0.3837, 0.5434, 0.7884]], "relaxed_in": "r²SCAN+rVV10", "starting_structure": "a measured one from the Crystallography Open Database"}, "ground_state": {"method": "r²SCAN+rVV10", "program": "dft", "energy_above_hull_meV_per_atom": 233, "magnetic_order": "none"}, "notes_on_the_results": {"notes": ["Holes, whose edge lies at a point near k = (0.5, 0.47, −0.42): 3.00 mₑ along b, 25.5 at 4° from [101] and 170 along [10−1], with a harmonic mean of 7.93. Their density-of-states mass, with all bands and valleys, is 12.6 mₑ. At the edge's own wavevector, the next band lies 0.02 eV lower. Among the states within 0.1 eV of the edge, that vertical distance falls to zero.", "The remaining notes are on the crystal's structure and ground state.", "Its volume ends 8% smaller than in the measured structure from which it began. The calculation leaves out thermal and zero-point expansion."], "on_the_method": {"known_error": "We have no test on crystals of molecules or on bands as narrow as its electrons' and holes', whose masses depend strongly on the functional, and whose real carriers often hop as small polarons."}}, "run_times": {"this_property": ["r²SCAN+rVV10 single point with band energies, 6 runs (52 atoms, 24 k-points): from 10 s (bands at 2 k-points) to 84 s (bands at 320 k-points) on 16 vCPUs (AMD EPYC), summing to 4.6 min.", "BoltzTraP2, band interpolation and Boltzmann transport (52 atoms, 7 bands, 496 irreducible k-points): 5 s on 4 vCPUs (AMD EPYC).", "Together these used 73 vCPU-minutes."]}}